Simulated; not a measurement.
{"formula": "Ni2As2O7", "space_group": "C2/m", "property": "electric field gradients and quadrupole couplings", "method": {"name": "r²SCAN+U (U = 2.4 eV on Ni)", "program": "our DFT code", "known_error": "In our tests on 74 crystals, none a known magnet or with a U, 83 quadrupole couplings lay typically 10% from the measured ones, but small ones can be far off, and in four salts with nearly degenerate d orbitals Fe's Mössbauer splittings were mostly 1.6 to 3 times too large."}, "notes": ["The gradients are for atoms at rest. Vzz is the tensor's principal value of largest size. A coupling is the size of eQVzz/h, for the isotope's tabulated quadrupole moment Q (Stone, IAEA, INDC(NDS)-0833, 2021). A site's number counts its element's sites in the structure's order.", "The gradient at Ni is less sure than the known error says. In our repeats of gradients over 0.3 × 10²¹ V/m² that passed our other checks, our DFT code's and VASP's sizes differed by over a quarter at 17 of 48 sites of Ni and 12 of 44 of Ir, against 4% of all others.", "The gradients are those of the magnetic state, whose order, uneven filling of the orbitals or slight distortion can give a site a gradient or an asymmetry that the structure's symmetry forbids. Where it makes a site's atoms differ, the largest is given. An NQR line leaves out the hyperfine field of that order, which would split it.", "The remaining notes are on the crystal's structure and ground state.", "A real form can lie above another if it is made at high pressure or temperature. DFT can also misrank two forms, as r²SCAN puts rutile above anatase, and hcp Co above bcc.", "In our tests on oxides of divalent Mn or Ni, the gap in r²SCAN with a U was mostly too narrow, by up to 1.8 eV.", "r²SCAN+U can choose the wrong magnetic order, or give one to a crystal that really has none."], "structure": {"cell": {"a": 6.466, "b": 8.507, "c": 4.751, "beta": 101.93}, "sites": [["Ni", "4g", 0, 0.3124, 0], ["As", "4i", 0.238, 0, 0.4014], ["O", "2c", 0, 0, 0.5], ["O", "4i", 0.402, 0, 0.7286], ["O", "8j", 0.2385, 0.1668, 0.213]], "relaxed_in": "r²SCAN+U (U = 2.4 eV on Ni)", "starting_structure": "a calculated one from the Materials Project"}, "values": {"sites": {"Ni": {"Vzz_1e21_V_per_m2": 0.88, "asymmetry": 0.37, "isotope": "61Ni", "quadrupole_coupling_size_MHz": 3.46, "highest_NQR_line_MHz": 1.77}, "As": {"Vzz_1e21_V_per_m2": 15.7, "asymmetry": 0.11, "Vzz_axis": "towards a neighbouring O", "isotope": "75As", "quadrupole_coupling_size_MHz": 118, "highest_NQR_line_MHz": 59.2}, "O1": {"Vzz_1e21_V_per_m2": 18.0, "asymmetry": 0.03, "isotope": "17O", "quadrupole_coupling_size_MHz": 11.1, "highest_NQR_line_MHz": 3.34}, "O2": {"Vzz_1e21_V_per_m2": 13.3, "asymmetry": 0.4, "isotope": "17O", "quadrupole_coupling_size_MHz": 8.21, "highest_NQR_line_MHz": 2.39}, "O3": {"Vzz_1e21_V_per_m2": 13.8, "asymmetry": 0.52, "isotope": "17O", "quadrupole_coupling_size_MHz": 8.52, "highest_NQR_line_MHz": 2.44}}}, "ground_state": {"method": "r²SCAN+U", "program": "our DFT code", "energy_above_hull_meV_per_atom": 34, "magnetic_order": "antiferromagnetic"}, "notes_on_the_results": {"notes": ["By Löwdin's projections, As's p orbital along the axis of Vzz holds 0.64 electrons, and the two across it 0.66 each on average. These counts move charge from anions to cations, so they compare only between sites with like neighbours, and to about 0.03 electron. So small an imbalance says little about the gradient.", "The remaining notes are on the crystal's structure and ground state.", "Another structure of this formula, a measured one (COD 2104873) in space group P1, lies 9 meV per atom below the crystal."]}, "run_times": {"this_property": ["Our DFT code, r²SCAN+U single point with electric field gradients (22 atoms, 180 k-points, spin-polarised): 15 s on 16 vCPUs (AMD EPYC).", "Our DFT code, r²SCAN+U single point (22 atoms, 180 k-points, spin-polarised): 28 s on 16 vCPUs (AMD EPYC).", "Together these used 11 vCPU-minutes."]}}